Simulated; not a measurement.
{"formula": "Bi2S3", "space_group": "Pnma", "property": "relaxed structure and ground state", "method": {"name": "r²SCAN", "program": "VASP 6.6.1", "in_general": "The crystal is relaxed with density functional theory in VASP, a plane-wave PAW code, using r²SCAN, a meta-GGA functional, with spin. DFT starts from a learned potential's guess (PET-MAD or PET-OMat) where that lies near the starting structure, and from the starting structure too where the guess goes far. A few collinear magnetic orders are tried wherever a moment survives, and the relaxation keeps the starting symmetry unless such an order lowers it. All this is at 0 K, for perfectly ordered crystals, without zero-point energy, spin–orbit coupling, a Hubbard U or long-range dispersion forces. VASP gives the energies, forces and stresses, and our own optimiser moves the atoms and the cell, with the stress corrected for the finite cutoff.", "caveats": ["Spin–orbit coupling, which is left out, may narrow this gap. In our tests on 266 insulators with bismuth, pooled over methods from PBE and r²SCAN to hybrids and G₀W₀, it took 0.45 eV off the gap in the median, and up to 1.7."]}, "values": {"volume_Å3_per_atom": 26.05, "density_g_per_cm3": 6.56, "formation_energy_eV_per_atom": -0.428, "cohesive_energy_eV_per_atom": 3.09, "band_gap_eV": 1.7, "least_direct_gap_eV": 1.72, "magnetic_order": "none"}, "structure": {"cell": {"a": 11.647, "b": 4.001, "c": 11.178}, "sites": [["Bi", "4c", 0.0191, 0.25, 0.1736], ["Bi", "4c", 0.3441, 0.25, 0.9672], ["S", "4c", 0.0475, 0.25, 0.6282], ["S", "4c", 0.2102, 0.25, 0.309], ["S", "4c", 0.3787, 0.25, 0.5565]], "relaxed_in": "r²SCAN", "starting_structure": "a measured one from the Crystallography Open Database", "before_relaxation": {"space_group": "Pnma", "cell": {"a": 11.354, "b": 3.991, "c": 11.188}, "sites": [["Bi", "4c", 0.0167, 0.25, 0.1744], ["Bi", "4c", 0.3408, 0.25, 0.9659], ["S", "4c", 0.0492, 0.25, 0.6287], ["S", "4c", 0.2171, 0.25, 0.308], ["S", "4c", 0.3752, 0.25, 0.5575]]}}, "measured": ["Measured at an unlisted temperature: a = 11.354 Å, b = 3.991 Å and c = 11.188 Å (Kyono and Kimata, American Mineralogist 89, 932, 2004; COD 9003474). The relaxed volume is 2.8% larger. In the measured cell, the relaxed fractional coordinates put every atom within 0.08 Å of its measured place."], "notes_on_the_results": {"notes": ["Relaxed Bi₂S₃: space group Pnma, 20 atoms in the primitive cell, 26.05 Å³ per atom, 6.56 g/cm³", "Neighbours: Bi1 has 6 S (3 at 2.67 to 2.69 and 3 at 3.05 to 3.08 Å) [1 more S at 3.60 Å]. Bi2 has 7 S (5 at 2.60 to 2.97 and 2 at 3.43 Å). S1 has 5 Bi (1 at 2.60, 2 at 2.97 and 2 at 3.08 Å). S2 has 3 Bi (1 at 2.69 and 2 at 2.74 Å). S3 has 5 Bi (2 at 2.67, 1 at 3.05 and 2 at 3.43 Å, the nearest two 97° apart).", "The strongest bonds, judged by their lengths, form layers, and the shortest contact between those is S–S at 3.39 Å.", "Formation energy: −0.428 eV per atom, from rhombohedral Bi (space group R-3m) and orthorhombic S₈ (space group Fddd).", "Cohesive energy: 3.09 eV per atom, from free atoms. The elements' own are Bi 2.27, S 2.93. These all leave out spin–orbit coupling, which usually lowers a free atom's energy more than a bound one's, and so would probably lower the crystal's cohesive energy by up to about 0.38 eV per atom.", "Magnetism: no moments survive from a start with parallel spins.", "Band gap (r²SCAN): 1.70 eV, indirect, from a point near k = (0.39, 0, 0) to a point near k = (0, 0, 0.27). At their nearest, the two edges' k-points lie 0.26 Å⁻¹ apart. The least direct gap is 1.72 eV, at a point near k = (0, 0, 0.22). Spin–orbit coupling, which is left out, may narrow this gap. In our tests on 266 insulators with bismuth, pooled over methods from PBE and r²SCAN to hybrids and G₀W₀, it took 0.45 eV off the gap in the median, and up to 1.7. Here k is in the reciprocal axes of the conventional cell."]}, "run_times": {"this_calculation": ["VASP, r²SCAN single point (20 atoms, 12 k-points, spin-polarised, light settings): 11 min on 4 vCPUs (AMD EPYC).", "The learned potential PET-OMat, finite-difference Hessian to precondition DFT's relaxation, 2 runs (20 atoms): 10 to 11 s each on 4 vCPUs (AMD EPYC).", "VASP, r²SCAN relaxation, 2 runs (20 atoms): 8.8 min (12 k-points, 4 steps) and 8.8 min (40 k-points, 3 steps) on 16 vCPUs (AMD EPYC).", "VASP, r²SCAN single point with band energies (20 atoms, 20 k-points, bands at 135 k-points): 17 min on 16 vCPUs (AMD EPYC).", "Together these used 10 vCPU-hours."]}}